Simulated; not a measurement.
{"formula": "La3VO5(OH)3", "space_group": "P2_1/m", "property": "effective masses", "method": {"name": "r²SCAN+U without spin–orbit coupling or phonons, as the bare bands' conductivity masses, averaged over each edge's carriers at 300 K", "program": "The DFT code and BoltzTraP2 26.3.1"}, "notes": ["A carrier's mass is the harmonic mean over directions.", "The distance to the next band is the least at one k-point, among the states within 0.1 eV of the edge.", "A density-of-states mass is that of one band with both spins which would hold as many carriers.", "The moments are held in their order, which a real crystal may have lost at 300 K. Another order, even of nearly the same energy, can halve or double a heavy mass.", "Values are capped at 50 mₑ. A heavier mass is only rough, and the interpolation's noise can make it far too light.", "These masses can depend strongly on the U, and with the same U two codes differed by a quarter in one of our tests. Real carriers in such a crystal may hop as small polarons, which are left out.", "Coordinates of k are in the reciprocal axes of the conventional cell.", "The remaining notes are on the crystal's structure and ground state.", "r²SCAN+U can choose the wrong magnetic order, or give one to a crystal that really has none.", "A U can give moments to a compound with one d electron that really has none, as it does the metal SrVO₃, and VO₂, whose ions really pair."], "caution": "Some of these results are doubtful; see the notes after them.", "values": {"electron_mass_mₑ": 5.6, "electron_masses_by_direction_mₑ": {"at 5° from the normal to the ab plane": 4.1, "at 5° from a": 5.0, "along b": 11}, "electron_density_of_states_mass_mₑ": 3.6, "effective_density_of_conduction_states_at_300_K_per_cm3": 1.7e+20, "conduction_bottom_at": "zone-boundary point k = (0.5, 0, 0)", "distance_to_the_next_conduction_band_of_its_spin_eV": 0.0, "distance_to_the_conduction_bottom_of_the_other_spin_eV": 0.62, "hole_mass_mₑ": 31, "hole_masses_by_direction_mₑ": {"along b": 13, "at 4° from the normal to the bc plane": "over 50", "at 4° from c": "over 50"}, "hole_density_of_states_mass_mₑ": 17, "effective_density_of_valence_states_at_300_K_per_cm3": 1.8e+21, "valence_top_at": "zone-boundary point k = (0.5, 0, −0.5)", "distance_to_the_next_valence_band_of_its_spin_eV": 0.0, "distance_to_the_valence_top_of_the_other_spin_eV": 1.85}, "structure": {"cell": {"a": 5.689, "b": 10.685, "c": 6.405, "beta": 104.53}, "sites": [["La", "2e", 0.2235, 0.25, 0.1993], ["La", "4f", 0.3114, 0.0435, 0.6984], ["V", "2e", 0.8092, 0.25, 0.5284], ["O", "2e", 0.4624, 0.25, 0.9118], ["O", "2e", 0.9457, 0.25, 0.7975], ["O", "4f", 0.0112, 0.628, 0.5962], ["O", "4f", 0.2651, 0.021, 0.0692], ["O", "4f", 0.4565, 0.6325, 0.5397], ["H", "2e", 0.6329, 0.25, 0.9133], ["H", "4f", 0.155, 0.5412, 0.0989]], "relaxed_in": "r²SCAN+U (U = 1 eV on V)", "starting_structure": "a calculated one from the Materials Project"}, "ground_state": {"method": "r²SCAN+U", "program": "dft", "energy_above_hull_meV_per_atom": 0, "magnetic_order": "ferromagnetic", "kind_of_order_is_decided_in_this_method": false}, "notes_on_the_results": {"notes": ["Holes, whose edge lies at the zone-boundary point k = (0.5, 0, −0.5): 13.2 mₑ along b, 58 at 4° from the normal to the bc plane and 210 at 4° from c, with a harmonic mean of 30.6. Their density-of-states mass, that of one band with both spins which would hold as many carriers as all their valleys do, is 17.2 mₑ. At the edge's own wavevector, the next band of its spin lies 0.06 eV lower. Among the states within 0.1 eV of the edge, that vertical distance falls to zero. The other spin's edge lies about 1.85 eV lower.", "The gap of these bands, 1.86 eV, is well under HSE06's, 3.47, but HSE06 can overstate the gaps of such compounds, so either may be the nearer.", "A check of the slopes at some points suggests that the interpolation makes the holes about 7% too light.", "The remaining notes are on the crystal's structure and ground state.", "The magnetic order is undecided, since the lowest states are too close to rank with confidence.", "The gap depends on the order: in r²SCAN+U and on the same k-points, another state, with opposed spins and no net moment, has a gap that is 0.05 eV wider."], "on_the_method": {"known_error": "We have no test on magnets or on bands as narrow as its electrons' and holes', whose masses depend strongly on the functional and the U, and whose real carriers often hop as small polarons."}}, "run_times": {"this_property": ["r²SCAN+U single point with band energies, 4 runs (30 atoms, 120 k-points, spin-polarised): from 39 s (bands at 54 k-points) to 96 s (bands at 320 k-points) on 16 vCPUs (AMD EPYC), summing to 5.4 min.", "BoltzTraP2, band interpolation and Boltzmann transport (30 atoms, 6 bands, 296 irreducible k-points): 4 s on 4 vCPUs (Intel Xeon).", "Together these used 87 vCPU-minutes."]}}